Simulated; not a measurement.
{"formula": "AgInSnSe4", "space_group": "Imma", "property": "spin–orbit splittings at the band edges", "method": {"name": "r²SCAN with spin–orbit coupling", "program": "dft", "known_error": "In our tests on 11 semiconductors with no atom heavier than tellurium, r²SCAN's split-off energies were typically 5% under the measured ones (in Carrier and Wei, arXiv:cond-mat/0403409), while its gaps are usually too narrow, and its spin splittings have had only one test against measurement (Sakano et al., arXiv:1205.3005)."}, "notes": ["The bands, and so the gap, were made self-consistent with spin–orbit coupling, with no atom moved.", "The crystal has an inversion, which with time reversal keeps every level twofold, so no band's spins are split.", "Coordinates of k are in the reciprocal axes of the conventional cell.", "The remaining notes are on the crystal's structure and ground state.", "r²SCAN+rVV10 puts Cu's and Ag's filled d levels too high, so such a compound's gap is typically 0.6 to 1.1 eV too narrow, and can close."], "values": {"r²SCAN_gap_without_the_coupling_eV": 0.29, "r²SCAN_gap_with_the_coupling_eV": 0.29, "valence_top_at": "near k = (0.49, 0, 0)", "conduction_bottom_at": "Γ", "valence_spin_splitting_meV": 0, "valence_spin_splitting_coefficient_α_eV_Å": 0, "conduction_spin_splitting_meV": 0, "conduction_spin_splitting_coefficient_α_eV_Å": 0}, "measured": ["Measured on AgInSnSe4 (tetragonal): band gap 0.94 eV."], "structure": {"cell": {"a": 7.981, "b": 8.007, "c": 11.278}, "sites": [["Ag", "4e", 0, 0.25, 0.6331], ["In", "4c", 0.25, 0.25, 0.25], ["Sn", "4a", 0, 0, 0], ["Se", "8h", 0, 0.0168, 0.2386], ["Se", "8i", 0.2349, 0.25, 0.004]], "relaxed_in": "r²SCAN+rVV10", "starting_structure": "a calculated one from the Alexandria database"}, "ground_state": {"method": "r²SCAN+rVV10", "program": "dft", "energy_above_hull_meV_per_atom": 0, "magnetic_order": "none"}, "notes_on_the_results": {"notes": ["Without the coupling, neither edge is a threefold level that lies clear of the other bands, so no split-off energy is given."]}, "run_times": {"this_property": ["r²SCAN single point, 2 runs (14 atoms): 12 s (3×3×3 k-mesh) and 25 s (5×5×5 k-mesh) on 4 vCPUs (AMD EPYC).", "r²SCAN single point with band energies, 2 runs (14 atoms, 4×4×4 k-mesh): 14 s (bands at 33 k-points) and 15 s (bands at 76 k-points) on 16 vCPUs (AMD EPYC).", "r²SCAN single point with band energies (14 atoms, 4×4×4 k-mesh, bands at 15 k-points): 20 s on 4 vCPUs (AMD EPYC).", "r²SCAN+SOC single point with band energies (14 atoms, 48 k-points, with a search for the band edges over many further k-points): 32 s on 16 vCPUs (AMD EPYC).", "Together these used 20 vCPU-minutes."]}}